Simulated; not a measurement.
{"formula": "MgAl3SiO6(BO3)", "space_group": "Pnma", "property": "lattice thermal conductivity", "of": {"temperature_K": 600}, "method": {"name": "the phonons' Boltzmann equation with three-phonon, four-phonon and isotope scattering, and wave-like tunnelling between branches, on forces from r²SCAN", "program": "The DFT code, phono3py 4.13 and FourPhonon 1.3, with our own scripts for the force constants", "known_error": "In our test of r²SCAN near 300 K on 44 crystals that are bonded in three dimensions, it lay typically 13% above single crystals' measured values and 50% above polycrystals', and one in ten was off by a factor of 2."}, "notes": ["The crystal is taken as perfectly ordered, and any mixing of its elements on one kind of site, as in a solid solution, would usually lower the conductivity, and greatly if their masses differ widely.", "The conductivity is a mean over directions, for the perfect lattice as it is at 0 K, whether or not that survives to this temperature.", "The force constants were fitted to the forces in 36 randomly displaced supercells, with Born charges found by perturbation theory with r²SCAN.", "The strongest bonds set the cubic forces' share, which says little of a loosely held atom.", "The carriers' medians are weighted by the heat that each mode carries, and that of the free path needn't be the product of the other two. These medians follow whichever modes still carry the heat, so more scattering can raise them.", "Branches are counted from the lowest at each wavevector.", "The phonons' mesh has 63 wavevectors, and a listed mode's share of the heat is that of all its equivalent wavevectors together. The modes nearest Γ also stand for the longer waves that the mesh misses, so their shares, and those of the lowest frequencies, depend on the mesh.", "Tunnelling between branches is in the conductivity, and is left out of the shares of the heat and of the medians.", "An element's sites are numbered in the order in which the structure lists them.", "Wavevectors q are in the reciprocal axes of the conventional cell.", "The remaining notes are on the crystal's structure and ground state.", "The gap in r²SCAN is typically 20 to 30% too narrow, by our tests."], "values": {"conductivity_W_per_m_K": 5.8, "conductivity_by_axis_W_per_m_K": {"a": 4.0, "b": 7.3, "c": 6.0}, "isotopically_pure_conductivity_W_per_m_K": 5.9, "conductivity_in_100_nm_grains_W_per_m_K": 4.6, "conductivity_by_axis_within_one_100_nm_grain_W_per_m_K": {"a": 3.2, "b": 5.8, "c": 4.6}, "frequency_below_which_heat_is_carried_in_100_nm_grains_cm-1": {"50%": 112, "90%": 343}, "percent_of_heat_by_the_lowest_three_branches_in_100_nm_grains": 50, "lattice_thermal_diffusivity_mm2_per_s": 1.8, "isochoric_heat_capacity_MJ_per_m3_K": 3.24, "heat_carriers": {"median_free_path_nm": 25, "median_speed_km_per_s": 4.7, "median_lifetime_ps": 4.2, "percent_of_heat_capacity_that_carries_half_the_heat": 0.56}, "frequency_below_which_heat_is_carried_cm-1": {"50%": 95, "90%": 281}, "percent_of_heat_by_frequency_cm-1": {"0 to 100": 51, "100 to 150": 26, "150 to 200": 9, "200 to 250": 3, "250 to 300": 2, "300 to 350": 2, "350 to 400": 1, "400 to 450": 1, "over 450": 4}, "percent_of_heat_by_branch": {"1": 24, "2": 27, "3": 7, "4": 9, "5": 2, "6": 2, "7 to 180": 29}, "modes_that_carry_the_most_heat": [{"branch": 2, "at": "q = (0, 0, 1/3)", "equivalent_wavevectors": 2, "frequency_cm-1": 68, "speed_km_per_s": 6.1, "lifetime_ps": 14, "percent_of_heat": 5.2}, {"branch": 2, "at": "q = (0, 1/7, 0)", "equivalent_wavevectors": 2, "frequency_cm-1": 53, "speed_km_per_s": 6.3, "lifetime_ps": 19, "percent_of_heat": 4.6}, {"branch": 7, "at": "q = (0, 1/7, 1/3)", "equivalent_wavevectors": 4, "frequency_cm-1": 142, "speed_km_per_s": 8.8, "lifetime_ps": 3.4, "percent_of_heat": 3.9}, {"branch": 3, "at": "q = (0, 1/7, 0)", "equivalent_wavevectors": 2, "frequency_cm-1": 81, "speed_km_per_s": 9.0, "lifetime_ps": 7.7, "percent_of_heat": 3.9}, {"branch": 1, "at": "q = (1/3, 1/7, 0)", "equivalent_wavevectors": 4, "frequency_cm-1": 68, "speed_km_per_s": 5.3, "lifetime_ps": 9.4, "percent_of_heat": 3.7}, {"branch": 4, "at": "q = (0, 0, 1/3)", "equivalent_wavevectors": 2, "frequency_cm-1": 115, "speed_km_per_s": 9.2, "lifetime_ps": 4.3, "percent_of_heat": 3.4}, {"branch": 2, "at": "q = (0, 1/7, 1/3)", "equivalent_wavevectors": 4, "frequency_cm-1": 76, "speed_km_per_s": 5.2, "lifetime_ps": 8.4, "percent_of_heat": 3.4}, {"branch": 1, "at": "q = (1/3, 0, 1/3)", "equivalent_wavevectors": 4, "frequency_cm-1": 84, "speed_km_per_s": 5.5, "lifetime_ps": 6.9, "percent_of_heat": 3.2}], "heat_capacity_weighted_anharmonic_linewidth_percent_of_frequency": 2.1, "cubic_forces_at_classical_thermal_displacements_percent_of_harmonic": 18, "four_phonon_percent_of_heat_carrying_phonons_scattering": 8, "tunnelling_percent_of_conductivity": 20}, "structure": {"cell": {"a": 10.966, "b": 5.762, "c": 10.337}, "sites": [["Mg", "4c", 0.2186, 0.25, 0.0923], ["Al", "4a", 0, 0, 0], ["Al", "4b", 0, 0, 0.5], ["Al", "4c", 0.4476, 0.25, 0.2262], ["Si", "4c", 0.2632, 0.25, 0.4338], ["B", "4c", 0.4992, 0.25, 0.7511], ["O", "4c", 0.0031, 0.25, 0.8789], ["O", "4c", 0.0224, 0.25, 0.1187], ["O", "4c", 0.1197, 0.25, 0.4746], ["O", "4c", 0.2877, 0.25, 0.2752], ["O", "4c", 0.3995, 0.25, 0.047], ["O", "8d", 0.0015, 0.5452, 0.3193], ["O", "8d", 0.1709, 0.5222, 0.9925]], "relaxed_in": "r²SCAN", "starting_structure": "a calculated one from the Materials Project"}, "ground_state": {"method": "r²SCAN", "program": "dft", "energy_above_hull_meV_per_atom": 0, "magnetic_order": "none"}, "notes_on_the_results": {"notes": ["The conductivity would be 7% higher without four-phonon scattering, and unchanged in the relaxation-time approximation.", "Our own correction for the longest sound waves, which phono3py's mesh samples poorly, gives 17% of the conductivity.", "The grains' walls are taken to scatter every phonon. The conductivity in grains includes 1.2 W/(m K) of tunnelling, which was calculated again with the walls' scattering added to the modes' widths. The values by axis within one grain include tunnelling.", "Tunnelling isn't calculated again for the mean values without four-phonon scattering and with one isotope of each element, but is held at 1.2 W/(m K).", "By the fitted force constants, the lowest optical mode at Γ is 110 cm⁻¹, moving the atoms mostly along a, with 52% of its kinetic energy on O (15% on O7), 29% on Al (16% on Al2 and 13% on Al1) and 11% on Si; and the lowest mode of the waves that double the cell, at q = (1/2, 0, 0), is 67 cm⁻¹, moving the atoms mostly along c, with 52% of its kinetic energy on O (12% on O6 and 12% on O7) and 27% on Al. A mode can be low because its atoms are heavy, so these shares needn't show which atom is held most loosely.", "A separate calculation of its harmonic spectrum, by frozen waves, found no imaginary mode at its own wavevectors."]}, "run_times": {"this_property": ["Drawing of randomly displaced supercells: 4 s on 4 vCPUs (AMD EPYC).", "r²SCAN single point, 40 runs: from 5 s (180 atoms, 1 k-point) to 1.7 min (300 atoms, 4 k-points) on 16 vCPUs, summing to 23 min.", "r²SCAN DFPT permittivity and Born charges with their ground state (60 atoms, 16 k-points, further k-points of its own for the field's response): 77 s on 16 vCPUs (Intel Xeon).", "phono3py and FourPhonon, phonon Boltzmann transport with three-phonon scattering and randomly sampled four-phonon processes, after a fit of force constants to given forces (60 atoms, 63 three-phonon q-points): 13 min on 16 vCPUs (AMD EPYC).", "Together these used 9.9 vCPU-hours."]}}